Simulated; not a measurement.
{"formula": "LaFeP", "space_group": "P4/nmm", "property": "electric field gradients and quadrupole couplings", "method": {"name": "r²SCAN+rVV10", "program": "dft", "known_error": "In our tests on 74 crystals, none a known magnet or with a U, 83 quadrupole couplings lay typically 10% from the measured ones, but small ones can be far off, and in four salts with nearly degenerate d orbitals Fe's Mössbauer splittings were mostly 1.6 to 3 times too large."}, "notes": ["The gradients are for atoms at rest. Vzz is the tensor's principal value of largest size. A coupling is the size of eQVzz/h, for the isotope's tabulated quadrupole moment Q (Stone, IAEA, INDC(NDS)-0833, 2021).", "The gradients are those of the magnetic state, whose order, uneven filling of the orbitals or slight distortion can give a site a gradient or an asymmetry that the structure's symmetry forbids. Where it makes a site's atoms differ, the largest is given. An NQR line leaves out the hyperfine field of that order, which would split it.", "The remaining notes are on the crystal's structure and ground state.", "In square sheets of Fe in tetrahedra, r²SCAN gives moments that are too large, and often a gap. Real crystals with such sheets are mostly metals, with smaller moments or, as in FeSe and LiFeAs, no magnetic order."], "caution": "Some of these results are doubtful; see the notes after them.", "structure": {"origin_choice": 2, "cell": {"a": 3.827, "c": 8.367}, "sites": [["La", "2c", 0.25, 0.25, 0.2908], ["Fe", "2a", 0.75, 0.25, 0], ["P", "2c", 0.25, 0.25, 0.8648]], "relaxed_in": "r²SCAN+rVV10", "starting_structure": "a calculated one from the Alexandria database"}, "values": {"sites": {"La": {"Vzz_1e21_V_per_m2": -7.93, "asymmetry": 0.0, "Vzz_axis": "along c", "isotope": "139La", "quadrupole_coupling_size_MHz": 39.5, "highest_NQR_line_MHz": 8.47}, "Fe": {"Vzz_1e21_V_per_m2": -1.93, "asymmetry": 0.0}, "P": {"Vzz_1e21_V_per_m2": 0.63, "asymmetry": 0.0}}}, "ground_state": {"method": "r²SCAN+rVV10", "program": "dft", "energy_above_hull_meV_per_atom": 318, "magnetic_order": "antiferromagnetic"}, "notes_on_the_results": {"notes": ["At Fe and P, a coarser mesh of k-points may change the gradient by up to a quarter, or by 0.04 × 10²¹ V/m² where it is small.", "The remaining notes are on the crystal's structure and ground state.", "DFT often gives a metal weak moments that the real one lacks, so this one's may not be real."]}, "run_times": {"this_property": ["r²SCAN+rVV10 single point with electric field gradients, 2 runs (6 atoms, spin-polarised): 65 s (1,440 k-points) and 2.3 min (3,150 k-points) on 16 vCPUs (AMD EPYC)."]}}